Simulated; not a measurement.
{"formula": "AgPdF5", "space_group": "Immm", "property": "surface energy and work function", "of": {"face": "(0 0 1)", "termination": "F, with AgPdF3 at 1.95 Å beneath it as cut"}, "method": {"name": "r²SCAN on a slab", "program": "dft", "known_error": "In our r²SCAN tests on four faces of Fe and Ni, work functions were 0.25 to 1.0 eV too low, and Fe's mean surface energy matched measurement; other magnets' are untested."}, "notes": ["The slab was started in the crystal's magnetic order, and no other was tried at the face.", "The surface stress is rough: in our test on one face of a metal, it went from 0.8 to 1.9 N/m with the mesh and the thickness.", "The cut parts a slightly buckled plane of atoms, and a face that ends in the whole plane can have very different values.", "The cut breaks 7.7 Ag–F (2.11 Å) bonds per nm², for the two new faces together.", "The slab is bare and stoichiometric. A learned potential (PET-OMat) chose its cut and starting positions, from which r²SCAN relaxed it. A reconstruction may have been missed, and no other thickness was tried.", "The remaining notes are on the crystal's structure and ground state.", "Without a U, r²SCAN can turn an insulating oxide or halide with moments into a metal.", "r²SCAN can give a metal moments that are too large, or that the real one lacks, and can choose the wrong order."], "caution": "The crystal's structure or ground state is in some doubt; see the notes after the results.", "structure": {"cell": {"a": 3.987, "b": 6.517, "c": 8.118}, "sites": [["Ag", "2a", 0, 0, 0], ["Pd", "2c", 0.5, 0.5, 0], ["F", "2d", 0.5, 0, 0.5], ["F", "4h", 0, 0.2971, 0.5], ["F", "4i", 0, 0, 0.2595]], "relaxed_in": "r²SCAN", "starting_structure": "a calculated one from the Alexandria database", "slab": {"atoms": 21, "thickness_A": 12.2, "surface_cell": {"a": 3.99, "b": 6.52, "gamma": 90.0}}}, "values": {"surface_energy_J_per_m2": 0.41, "work_function_eV": 8.36, "tensile_surface_stress_averaged_over_directions_N_per_m": 0.9, "outer_atoms_move_out_from_slab_middle_A": {"F": -0.06}}, "ground_state": {"method": "r²SCAN", "program": "dft", "energy_above_hull_meV_per_atom": 22, "magnetic_order": "ferromagnetic", "kind_of_order_is_decided_in_this_method": false}, "notes_on_the_results": {"notes": ["The remaining notes are on the crystal's structure and ground state.", "The magnetic order is undecided, since the lowest states are too close to rank with confidence."]}, "run_times": {"this_property": ["The learned potential PET-OMat, first guess at the structure, which DFT may not use (7 atoms): 9 s on 4 vCPUs (AMD EPYC).", "The learned potential PET-OMat, screening and relaxations of candidate slabs, 3 runs (at most 96 atoms): from 43 s (1 face) to 8.3 min (13 faces) on 16 vCPUs, summing to 12 min.", "r²SCAN relaxation in a fixed cell, 4 runs (spin-polarised, cell with vacuum): from 1.8 min (28 atoms, 49 k-points, 6 steps) to 4.8 min (56 atoms, 28 k-points, 8 steps) on 16 vCPUs, summing to 11 min.", "r²SCAN single point, 8 runs (spin-polarised): from 32 s (7 atoms, 2,000 k-points) to 5.3 min (42 atoms, 70 k-points, cell with vacuum) on 16 vCPUs (AMD EPYC), summing to 16 min.", "Together these used 10 vCPU-hours.", "These runs were for 4 cuts of its faces together."]}}